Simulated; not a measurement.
{"formula": "BaCo2(PO4)2", "space_group": "R-3", "property": "magnetic ground state among collinear orders", "method": {"name": "r²SCAN+U (U = 2.3 eV on Co)", "program": "dft", "known_error": "On oxides and halides with a U in our tests, it told rightly whether a magnet has a net moment or is an antiferromagnet in 158 of 184, missed measured ordered moments by 0.3 μB on average, and gave an order to 10 of 11 that really have none. Its competing phases and elements may have used any of our builds. Put on one zero, their energies agreed within 0.13 meV per atom in nine of ten, but about one magnetic run in fifty ended in another state."}, "notes": ["The moments are spins alone, and a site's is that within a sphere whose radius is about 0.4 of its atom's shortest bond.", "A label such as O2 counts that element's sites, in the structure's order.", "In our tests on oxides, the gap in r²SCAN with a U missed measured ones by 0.5 eV on average, and was about as often too wide as too narrow."], "caution": "Some of these results are doubtful; see the notes after them.", "structure": {"cell": {"a": 4.86, "c": 23.267}, "sites": [["Ba", "3a", 0, 0, 0], ["Co", "6c", 0, 0, 0.1703], ["P", "6c", 0, 0, 0.4256], ["O", "6c", 0, 0, 0.3605], ["O", "18f", 0.0116, 0.309, 0.5526]], "relaxed_in": "r²SCAN+U (U = 2.3 eV on Co)", "starting_structure": "a calculated one from the Materials Project"}, "values": {"magnetic_order": "ferromagnetic", "kind_of_order_is_decided_in_this_method": false, "net_moment_μB_per_formula_unit": 6.0, "magnetisation_T": 0.44, "site_moments_μB": {"Co": 2.63, "O2": 0.06}, "list_of_orders": [{"order": "spins opposed in none of the Co–Co pairs at 2.81 Å, none at 5.61 Å and all at 7.93 Å", "energy_meV_per_magnetic_atom": 0.0}, {"order": "parallel spins", "energy_meV_per_magnetic_atom": 0}, {"order": "spins opposed in 1/3 of the Co–Co pairs at 2.81 Å, all at 5.61 Å and none at 7.93 Å", "energy_meV_per_magnetic_atom": 0.4}, {"order": "spins opposed in 1/3 of the Co–Co pairs at 2.81 Å, all at 5.61 Å and all at 7.93 Å", "energy_meV_per_magnetic_atom": 0.4}, {"order": "spins opposed in all of the Co–Co pairs at 2.81 Å, all at 5.61 Å and all at 7.93 Å", "energy_meV_per_magnetic_atom": 8.5}]}, "ground_state": {"method": "r²SCAN+U", "program": "dft", "energy_above_hull_meV_per_atom": 0}, "notes_on_the_results": {"notes": ["By their coarse meshes of k-points, the list's energies can be several meV off.", "The crystal's relaxation began in space group P-1 with 13 atoms in the primitive cell, and ended within 0.03 Å of the higher symmetry of space group R-3.", "The magnetic order is undecided, since the lowest states are too close to rank with confidence. One of them has opposed spins and no net moment, and the values are for another.", "This is the lowest state found from ten collinear starts. The list's distances and energies, per Co, are from rougher runs with fewer k-points, on the structure relaxed from parallel spins. With the two compared states relaxed and with the full k-points, the best other state lies within 0.1 meV per Co of it. In the rougher runs, an opposed order at +0.4 meV per Co has a gap in r²SCAN+U that is 0.27 eV wider than parallel spins'. The list leaves out further states, from +1.6 up.", "The electrons with a U may settle in several states, and this is the lowest that a search found in this cell. A run that starts from free atoms' orbitals, with high parallel spins, ends instead in another insulating state. That lies 7 meV per atom above the lowest state that a search of the orbitals finds, with both on a starting guess that a learned potential had relaxed and DFT hadn't."]}}